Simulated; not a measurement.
{"formula": "RbLi2Ga2(BO3)3", "space_group": "P2/c", "property": "effective masses", "method": {"name": "r²SCAN without spin–orbit coupling or phonons, as the bare bands' conductivity masses, averaged over each edge's carriers at 300 K", "program": "The DFT code and BoltzTraP2 26.3.1", "known_error": "We have no test on bands as narrow as its holes', whose masses depend strongly on the functional, and whose real carriers often hop as small polarons, while in our tests the electrons' masses of 12 semiconductors were 8% off HSE06's."}, "notes": ["A carrier's mass is the harmonic mean over directions.", "The distance to the next band is the least at one k-point, among the states within 0.1 eV of the edge.", "A density-of-states mass gives the effective density of states at 300 K, and can lie under the conductivity mass where a band isn't parabolic.", "Values are capped at 50 mₑ. A heavier mass is only rough, and the interpolation's noise can make it far too light.", "Coordinates of k are in the reciprocal axes of the conventional cell.", "The remaining notes are on the crystal's structure and ground state.", "The gap in r²SCAN is typically 20 to 30% too narrow, by our tests."], "values": {"electron_mass_mₑ": 0.53, "electron_masses_by_direction_mₑ": {"at 26° from [10−1]": 0.5, "at 12° from [101]": 0.54, "along b": 0.56}, "electron_density_of_states_mass_mₑ": 0.52, "effective_density_of_conduction_states_at_300_K_per_cm3": 9.5e+18, "conduction_bottom_at": "Γ", "distance_to_the_next_conduction_band_eV": 0.78, "hole_mass_mₑ": 21, "hole_masses_by_direction_mₑ": {"along b": 8.2, "at 19° from [101]": "over 50", "at 18° from [10−1]": "over 50"}, "hole_density_of_states_mass_mₑ": 19, "effective_density_of_valence_states_at_300_K_per_cm3": 2.1e+21, "valence_top_at": "zone-boundary point k = (0.5, 0.5, 0)", "distance_to_the_next_valence_band_eV": 0.0}, "structure": {"cell": {"a": 6.277, "b": 4.957, "c": 12.746, "beta": 91.27}, "sites": [["Rb", "2e", 0, 0.2066, 0.25], ["Li", "4g", 0.4962, 0.1713, 0.3656], ["Ga", "4g", 0.2348, 0.3166, 0.5643], ["B", "2f", 0.5, 0.6658, 0.25], ["B", "4g", 0.195, 0.184, 0.9587], ["O", "2f", 0.5, 0.3971, 0.25], ["O", "4g", 0.0447, 0.3007, 0.8938], ["O", "4g", 0.242, 0.0883, 0.4495], ["O", "4g", 0.3022, 0.331, 0.0349], ["O", "4g", 0.4007, 0.179, 0.6712]], "relaxed_in": "r²SCAN", "starting_structure": "a measured one from the Crystallography Open Database"}, "ground_state": {"method": "r²SCAN", "program": "dft", "energy_above_hull_meV_per_atom": 4, "magnetic_order": "none"}, "notes_on_the_results": {"notes": ["Holes, whose edge lies at the zone-boundary point k = (0.5, 0.5, 0): 8.16 mₑ along b, 63 at 19° from [101] and 490 at 18° from [10−1], with a harmonic mean of 21.4. Their density-of-states mass, with all bands and valleys, is 18.9 mₑ. At the edge's own wavevector, the next band lies 0.03 eV lower. Among the states within 0.1 eV of the edge, that vertical distance falls to zero."]}, "run_times": {"this_property": ["r²SCAN single point with band energies, 5 runs (34 atoms, 24 k-points): from 11 s (bands at 46 k-points) to 34 s (bands at 320 k-points) on 16 vCPUs (AMD EPYC), summing to 2.1 min.", "r²SCAN single point with band energies (34 atoms, 24 k-points, bands at 5 k-points): 16 s on 4 vCPUs (AMD EPYC).", "BoltzTraP2, band interpolation and Boltzmann transport (34 atoms, 6 bands, 339 irreducible k-points): 23 s on 4 vCPUs (Intel Xeon).", "Together these used 36 vCPU-minutes."]}}